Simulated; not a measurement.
{"formula": "Tl2TcF6", "space_group": "P-3m1", "property": "electric field gradients and quadrupole couplings", "method": {"name": "r²SCAN", "program": "dft", "known_error": "In our tests on 74 crystals, none a known magnet or with a U, 83 quadrupole couplings lay typically 10% from the measured ones, but small ones can be far off, and in four salts with nearly degenerate d orbitals Fe's Mössbauer splittings were mostly 1.6 to 3 times too large."}, "notes": ["The gradients are for atoms at rest. Vzz is the tensor's principal value of largest size. A coupling is the size of eQVzz/h, for the isotope's tabulated quadrupole moment Q (Stone, IAEA, INDC(NDS)-0833, 2021).", "Spin–orbit coupling is left out, which can move the gradients at and beside Tl. In our tests it moved some heavy elements' by next to nothing, and Bi's in Bi₂Se₃ by over half.", "We haven't compared a gradient at Tl with measurement, so the known error doesn't cover it.", "The gradients are those of the magnetic state, whose order, uneven filling of the orbitals or slight distortion can give a site a gradient or an asymmetry that the structure's symmetry forbids. Where it makes a site's atoms differ, the largest is given. An NQR line leaves out the hyperfine field of that order, which would split it.", "The remaining notes are on the crystal's structure and ground state.", "r²SCAN can choose the wrong magnetic order, or give one to a crystal that really has none."], "caution": "The crystal's structure or ground state is in some doubt; see the notes after the results.", "values": {"sites": {"Tl": {"Vzz_1e21_V_per_m2": 0.49, "asymmetry": 0.01}, "Tc": {"Vzz_1e21_V_per_m2": 1.73, "asymmetry": 0.0, "Vzz_axis": "along c", "isotope": "99Tc", "quadrupole_coupling_size_MHz": 5.41, "highest_NQR_line_MHz": 0.902}, "F": {"Vzz_1e21_V_per_m2": 10.3, "asymmetry": 0.14}}}, "structure": {"cell": {"a": 5.991, "c": 4.772}, "sites": [["Tl", "2d", "1/3", "2/3", 0.3037], ["Tc", "1a", 0, 0, 0], ["F", "6i", 0.1565, 0.8435, 0.7754]], "relaxed_in": "r²SCAN", "starting_structure": "a calculated one from the Open Quantum Materials Database"}, "ground_state": {"method": "r²SCAN", "program": "dft", "energy_above_hull_meV_per_atom": 0, "magnetic_order": "antiferromagnetic"}, "notes_on_the_results": {"notes": ["By Löwdin's projections, Tc's d orbitals hold 4.79 electrons, and dxy + dx²−y² − (dxz + dyz)/2 − dz² is −0.04, with z along the axis of Vzz. These counts move charge from anions to cations, so they compare only between sites with like neighbours, and to about 0.03 electron. A positive imbalance makes Vzz more positive, but uneven p orbitals, which aren't counted, often outweigh it.", "The remaining notes are on the crystal's structure and ground state.", "Without a U, the gap in r²SCAN of a compound with moments on an open d shell can be several times too narrow."]}, "run_times": {"this_property": ["r²SCAN single point with electric field gradients (18 atoms, 192 k-points, spin-polarised): 22 s on 16 vCPUs (Intel Xeon).", "r²SCAN single point (18 atoms, 192 k-points, spin-polarised): 36 s on 16 vCPUs (Intel Xeon).", "Together these used 15 vCPU-minutes."]}}